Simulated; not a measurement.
{"formula": "Ti2Ru5SiB2", "space_group": "P4/mbm", "property": "electric field gradients and quadrupole couplings", "method": {"name": "r²SCAN", "program": "dft", "known_error": "In our tests on 74 crystals, 83 quadrupole couplings of various elements lay typically 10% from the measured ones, and within 25% four times in five, though small ones can be far off."}, "notes": ["The gradients are for atoms at rest. Vzz is the tensor's principal value of largest size. A coupling is the size of eQVzz/h, for the isotope's tabulated quadrupole moment Q (Stone, IAEA, INDC(NDS)-0833, 2021). A site's number counts its element's sites in the structure's order."], "caution": "Some of these results are doubtful; see the notes after them.", "structure": {"cell": {"a": 9.093, "c": 2.949}, "sites": [["Ti", "4g", 0.1747, 0.6747, 0], ["Ru", "2c", 0, 0.5, 0.5], ["Ru", "8j", 0.0715, 0.2093, 0.5], ["Si", "2a", 0, 0, 0], ["B", "4g", 0.3745, 0.8745, 0]], "relaxed_in": "r²SCAN", "starting_structure": "a calculated one from the Alexandria database"}, "values": {"sites": {"Ti": {"Vzz_1e21_V_per_m2": -2.15, "asymmetry": 0.92, "isotope": "49Ti", "quadrupole_coupling_size_MHz": 12.9, "highest_NQR_line_MHz": 2.51}, "Ru1": {"Vzz_1e21_V_per_m2": -4.84, "asymmetry": 0.09, "isotope": "101Ru", "quadrupole_coupling_size_MHz": 53.8, "highest_NQR_line_MHz": 16.1}, "Ru2": {"Vzz_1e21_V_per_m2": -2.98, "asymmetry": 0.51, "isotope": "101Ru", "quadrupole_coupling_size_MHz": 33.2, "highest_NQR_line_MHz": 9.52}, "Si": {"Vzz_1e21_V_per_m2": 2.6, "asymmetry": 0.0}, "B": {"Vzz_1e21_V_per_m2": 0.09, "asymmetry": 0.33, "Vzz_axis": "at right angles to c", "isotope": "11B", "quadrupole_coupling_size_MHz": 0.093, "highest_NQR_line_MHz": 0.047}}}, "ground_state": {"method": "r²SCAN", "program": "dft", "energy_above_hull_meV_per_atom": 0, "magnetic_order": "none"}, "notes_on_the_results": {"notes": ["By Löwdin's projections, B's p orbital along the axis of Vzz holds 0.90 electrons, and the two across it 0.87 each on average. These counts move charge from anions to cations, so they compare only between sites with like neighbours, and to about 0.03 electron. In our tests an imbalance of under 0.2 electron followed the gradient poorly.", "At Ti, Ru1, Ru2 and Si, a coarser mesh of k-points may change the gradient by up to a quarter, or by 0.04 × 10²¹ V/m² where it is small.", "Where the asymmetry is near 1, Vzz's sign and axis say little."]}, "run_times": {"this_property": ["r²SCAN single point with electric field gradients, 2 runs (20 atoms): 11 s (352 k-points) and 22 s (750 k-points) on 16 vCPUs (AMD EPYC).", "r²SCAN single point (20 atoms, 352 k-points): 16 s on 16 vCPUs (AMD EPYC).", "Together these used 13 vCPU-minutes."]}}